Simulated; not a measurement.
{"formula": "Ag5Zn2Ga4", "space_group": "C2/m", "property": "orbital make-up of the electronic states", "method": {"name": "r²SCAN, with Löwdin's projections of the states", "program": "our DFT code", "known_error": "In our tests on 61 crystals, our DFT code and VASP agreed within 0.05 eV on a centre and 1 point on a share nine times in ten, but another choice of orbitals often changes a share by 10 to 60% of itself, and typically moves a centre by 0.1 eV, or by 0.3 for an early metal's d and 0.7 for a metal's p."}, "notes": ["Our DFT code projects the states on free atoms' orbitals, made orthogonal by Löwdin's method, and our own script averages over energy, so counts and shares are approximate.", "A shell's centre is the mean energy of the middle 80% of its filled states, over all its element's atoms, and its marks are the means around their 10% and 90% points. Its count includes its share of the bonds, so a formally empty shell has one too.", "In our tests against measurement (in arXiv:1505.05245 and arXiv:2007.11150), r²SCAN put the d states of Zn and Cd 1.6 to 3.2 eV too high.", "Energies are from the Fermi level, and states are counted down to −12 eV, or −17 for Zn 3d, Ga 4s and Ga 4p. A shell may have gaps between its marks, so its centre is a mean and needn't be a level. Weight in a distant band can pull a mark far out, and the centre too.", "Densities of states are of both spins, and are converged to about 5%, except beside narrow peaks and in dips. Those at the Fermi level are averaged over about 0.1 eV, so beside a steep edge they take in its tail.", "The rest of the states lies in shells that aren't named, such as most elements' outer s, or in no orbital, as between the atoms. Most metals' empty p shells aren't projected on, so their neighbours' counts and shares take in part of that weight."], "structure": {"cell": {"a": 18.629, "b": 3.051, "c": 6.521, "beta": 94.21}, "sites": [["Ag", "2a", 0, 0, 0], ["Ag", "4i", 0.3175, 0, 0.5218], ["Ag", "4i", 0.3677, 0, 0.9715], ["Zn", "4i", 0.0855, 0, 0.6824], ["Ga", "4i", 0.2289, 0, 0.8273], ["Ga", "4i", 0.4569, 0, 0.6613]], "relaxed_in": "r²SCAN", "starting_structure": "a calculated one from the Alexandria database"}, "values": {"filled_shells": {"Ag 4d": {"electrons_per_atom": 9.8, "centre_eV": -5.32, "lower_mark_eV": -6.5, "upper_mark_eV": -4.1}, "Zn 3d": {"electrons_per_atom": 10.0, "centre_eV": -7.93, "lower_mark_eV": -8.2, "upper_mark_eV": -7.3}, "Ga 4s": {"electrons_per_atom": 1.4, "centre_eV": -6.43, "lower_mark_eV": -10.0, "upper_mark_eV": -1.5}, "Ga 4p": {"electrons_per_atom": 2.5, "centre_eV": -3.8, "lower_mark_eV": -8.1, "upper_mark_eV": -0.7}}, "states_at_the_fermi_level_per_eV_per_atom": 0.25, "mean_states_per_eV_per_atom_in_ranges_from_the_fermi_level": {"−1.5 to 0 eV": 0.28, "−0.3 to 0 eV": 0.26, "0 to 0.3 eV": 0.26, "0 to 1.5 eV": 0.27}, "shares_at_the_fermi_level_percent": {"Ga 4p": 51, "Ga 4s": 11, "Ag 4d": 9, "Zn 3d": 1, "the rest": 29}, "states_at_the_fermi_level_per_eV_per_atom_of_its_element": {"Ag 4d": 0.05, "Zn 3d": 0.007, "Ga 4s": 0.074, "Ga 4p": 0.35}}, "ground_state": {"method": "r²SCAN", "program": "our DFT code", "energy_above_hull_meV_per_atom": 54, "magnetic_order": "none"}, "notes_on_the_results": {"notes": ["Within 1.5 eV of the Fermi level the density of states, per eV and atom and averaged over about 0.1 eV, is highest (0.35) at the lower end of that range. Within 1.5 eV of the Fermi level it is lowest (0.24) at −0.55 eV."]}, "run_times": {"this_property": ["Our DFT code, r²SCAN single point with density of states (11 atoms, 864 k-points, 4,840-point k-mesh for the density of states): 1.7 min on 16 vCPUs (AMD EPYC)."]}}